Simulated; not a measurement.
{"formula": "MgRh2Ge2", "space_group": "I4/mmm", "property": "relaxed structure and formation energy", "method": {"name": "r²SCAN", "program": "dft", "known_error": "On alloys and other crystals with few anions or none in our tests, it missed measured formation enthalpies by 0.05 eV per atom and volumes by 1.5% on average. Its competing phases and elements may have used any of our builds. Put on one zero, their energies agreed within 0.13 meV per atom in nine of ten, but about one magnetic run in fifty ended in another state."}, "notes": ["A learned potential took the relaxation's first steps, and DFT finished it. No distortion of lower symmetry was looked for, except any that an order of spins or orbitals brings, so the crystal may be unstable against one.", "The hull is built from a list of measured and predicted phases of these elements, in the same method. Most of those were relaxed by a learned potential and then loosely by DFT, which in a few left the potential's cell as it was.", "In our tests the cohesive energies of 22 transition metals missed by 0.4 eV per atom on average, and a compound carries its elements' errors in proportion.", "The states at the Fermi level are averaged over about 0.1 eV.", "The formation energy is relative to hcp Mg, fcc Rh and diamond Ge.", "Our list of phases has no other structure of this formula, so none was compared."], "structure": {"cell": {"a": 4.106, "c": 10.006}, "sites": [["Mg", "2a", 0, 0, 0], ["Rh", "4d", 0, 0.5, 0.25], ["Ge", "4e", 0, 0, 0.3783]], "relaxed_in": "r²SCAN", "before_relaxation": {"source": "a calculated one from the Open Quantum Materials Database", "space_group": "I4/mmm", "cell": {"a": 4.158, "c": 10.074}, "sites": [["Mg", "2a", 0, 0, 0], ["Rh", "4d", 0, 0.5, 0.25], ["Ge", "4e", 0, 0, 0.3781]]}}, "values": {"formation_energy_eV_per_atom": -0.51, "energy_above_hull_meV_per_atom": 76, "cohesive_energy_eV_per_atom": 4.58, "band_gap_eV": 0.0, "states_at_fermi_level_per_eV_per_atom": 0.34, "unenhanced_sommerfeld_coefficient_mJ_per_K2_per_mol_of_atoms": 0.81, "density_g_per_cm3": 7.39, "volume_Å3_per_atom": 16.87, "magnetic_order": "none", "dimensions_of_bonding": 3, "is_polar": false, "nearest_neighbours_Å": {"Rh–Ge": 2.42, "Mg–Ge": 3.15}, "neighbours": {"Mg": "8 Ge at 3.15 Å and 8 Rh at 3.24 Å", "Rh": "4 Ge at 2.42 Å, 4 Rh at 2.90 Å and 4 Mg at 3.24 Å", "Ge": "4 Rh at 2.42 Å, 1 Ge at 2.44 Å and 4 Mg at 3.15 Å"}, "lowest_mixture_of_other_formulas": [{"formula": "MgRhGe", "space_group": "Pnma", "share_of_atoms": 0.6, "formation_energy_eV_per_atom": -0.605, "structure_is_from": "Alexandria"}, {"formula": "RhGe", "space_group": "Pnma", "share_of_atoms": 0.4, "formation_energy_eV_per_atom": -0.558, "structure_is_from": "the Materials Project"}], "energy_above_that_mixture_meV_per_atom": 76}, "notes_on_the_results": {"notes": ["The relaxed crystal is itself among the listed phases, one built by analogy with a form of CaRh₂Ge₂.", "No lower state came from starting with parallel spins."]}, "run_times": {"relaxation_and_ground_state": ["The learned potential PET-MAD, first guess at the structure, which DFT may not use (5 atoms): 19 s on 4 vCPUs (Intel Xeon).", "r²SCAN single point, 5 runs (5 atoms): from 6 s (400 k-points, light settings) to 10 s (1,125 k-points) on 4 vCPUs (Intel Xeon), summing to 41 s.", "r²SCAN relaxation (5 atoms, 512 k-points, 4 steps): 11 s on 4 vCPUs (Intel Xeon).", "r²SCAN single point with band energies (5 atoms, 512 k-points, bands at 284 k-points): 16 s on 4 vCPUs (Intel Xeon).", "Together these used 5.8 vCPU-minutes."]}}